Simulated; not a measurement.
{"formula": "ScPtGaSi", "space_group": "Cmc2_1", "property": "orbital make-up of the electronic states", "method": {"name": "r²SCAN, with Löwdin's projections of the states", "program": "our DFT code", "known_error": "In our tests on 61 crystals, our DFT code and VASP agreed within 0.05 eV on a centre and 1 point on a share nine times in ten, but another choice of orbitals often changes a share by 10 to 60% of itself, and typically moves a centre by 0.1 eV, or by 0.3 for an early metal's d and 0.7 for a metal's p."}, "notes": ["Our DFT code projects the states on free atoms' orbitals, made orthogonal by Löwdin's method, and our own script averages over energy, so counts and shares are approximate.", "A shell's centre is the mean energy of the middle 80% of its filled states, over all its element's atoms, and its marks are the means around their 10% and 90% points. Its count includes its share of the bonds, so a formally empty shell has one too.", "Energies are from the Fermi level, and states are counted down to −12 eV, or −17 for Sc 3d, Ga 4s, Ga 4p and Si 3p. A shell may have gaps between its marks, so its centre is a mean and needn't be a level. Weight in a distant band can pull a mark far out, and the centre too.", "Densities of states are of both spins, and are converged to about 5%, except beside narrow peaks and in dips. Those at the Fermi level are averaged over about 0.1 eV, so beside a steep edge they take in its tail.", "The rest of the states lies in shells that aren't named, such as most elements' outer s, or in no orbital, as between the atoms. Most metals' empty p shells aren't projected on, so their neighbours' counts and shares take in part of that weight.", "The d shell of Sc is wide enough to take in part of the neighbours' states, so its weight in the filled states and at the Fermi level can be too high.", "These states are calculated without spin–orbit coupling, which would split Pt 5d."], "structure": {"cell": {"a": 4.175, "b": 9.716, "c": 6.371}, "sites": [["Sc", "4a", 0, 0.0809, 0], ["Pt", "4a", 0, 0.2063, 0.4908], ["Ga", "4a", 0, 0.3872, 0.1982], ["Si", "4a", 0, 0.3634, 0.7956]], "relaxed_in": "r²SCAN", "starting_structure": "a calculated one from the Open Quantum Materials Database"}, "values": {"filled_shells": {"Sc 3d": {"electrons_per_atom": 1.9, "centre_eV": -2.78, "lower_mark_eV": -7.3, "upper_mark_eV": -0.5}, "Pt 5d": {"electrons_per_atom": 8.9, "centre_eV": -4.89, "lower_mark_eV": -6.7, "upper_mark_eV": -2.8}, "Ga 4s": {"electrons_per_atom": 1.1, "centre_eV": -7.86, "lower_mark_eV": -11.2, "upper_mark_eV": -2.9}, "Ga 4p": {"electrons_per_atom": 2.4, "centre_eV": -4.37, "lower_mark_eV": -9.5, "upper_mark_eV": -1.2}, "Si 3p": {"electrons_per_atom": 2.9, "centre_eV": -4.66, "lower_mark_eV": -8.3, "upper_mark_eV": -1.5}}, "states_at_the_fermi_level_per_eV_per_atom": 0.26, "mean_states_per_eV_per_atom_in_ranges_from_the_fermi_level": {"−1.5 to 0 eV": 0.28, "−0.3 to 0 eV": 0.2, "0 to 0.3 eV": 0.47, "0 to 1.5 eV": 0.57}, "shares_at_the_fermi_level_percent": {"Sc 3d": 48, "Pt 5d": 14, "Ga 4p": 13, "Si 3p": 12, "Ga 4s": 2, "the rest": 11}, "states_at_the_fermi_level_per_eV_per_atom_of_its_element": {"Sc 3d": 0.51, "Pt 5d": 0.14, "Ga 4s": 0.024, "Ga 4p": 0.13, "Si 3p": 0.13}}, "ground_state": {"method": "r²SCAN", "program": "our DFT code", "energy_above_hull_meV_per_atom": 56, "magnetic_order": "none"}, "notes_on_the_results": {"notes": ["Within 1.5 eV of the Fermi level the density of states, per eV and atom and averaged over about 0.1 eV, is highest (0.87) at the upper end of that range. Within 1.5 eV of the Fermi level it is lowest (0.17) at −0.30 eV."]}, "run_times": {"this_property": ["Our DFT code, r²SCAN single point with density of states (8 atoms, 486 k-points, 3,179-point k-mesh for the density of states): 35 s on 16 vCPUs (AMD EPYC)."]}}